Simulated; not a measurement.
{"formula": "K3PO4", "space_group": "Pnma", "property": "electronic permittivity and Born charges", "method": {"name": "HSE06 perturbation theory, with the ions held, on the structure from r²SCAN", "program": "dft", "known_error": "In our tests of HSE06 on 19 crystals without moments, the electronic permittivity was typically 2% from the measured one, and at worst 35% too low."}, "notes": ["The indices and the reflectance, at normal incidence, hold well below the gap and above the vibrations, and the polarisability is by Clausius and Mossotti's relation. A single permittivity is a mean over directions, and the single index and the reflectance follow from the mean electronic permittivity. The principal indices are listed lowest first, and the birefringence is their spread.", "Tensors have x along a and y in the plane of a and b, and a Born tensor is that of the atom at its site's listed position, with a row for each direction of the field. An element's sites are numbered in the structure's order.", "The structure's stability wasn't tested in HSE06.", "The remaining notes are on the crystal's structure and ground state.", "The gap in r²SCAN is typically 20 to 30% too narrow, by our tests."], "values": {"electronic_permittivity": 2.27, "refractive_index": 1.51, "principal_refractive_indices": [1.505, 1.505, 1.507], "birefringence": 0.003, "reflectance_below_the_gap": 0.041, "electronic_polarisability_Å3_per_formula_unit": 9.5, "electronic_permittivity_tensor": [[2.27, 0, 0], [0, 2.26, 0], [0, 0, 2.26]], "born_charges_e": [{"site": "K1", "mean": 1.2, "tensor": [[1.17, 0, -0.11], [0, 1.23, 0], [-0.05, 0, 1.21]]}, {"site": "K2", "mean": 1.16, "tensor": [[1.19, 0.02, 0.03], [0.03, 1.14, 0.09], [0.02, 0.11, 1.14]]}, {"site": "P", "mean": 3.01, "tensor": [[2.99, 0, -0.06], [0, 3.04, 0], [-0.05, 0, 2.99]]}, {"site": "O1", "mean": -1.66, "tensor": [[-2.13, 0, 0.48], [0, -1.31, 0], [0.49, 0, -1.53]]}, {"site": "O2", "mean": -1.64, "tensor": [[-1.87, 0, -0.52], [0, -1.3, 0], [-0.47, 0, -1.75]]}, {"site": "O3", "mean": -1.61, "tensor": [[-1.28, -0.01, -0.06], [-0.01, -1.96, -0.53], [-0.06, -0.53, -1.59]]}]}, "measured": ["Measured: refractive index 1.5."], "structure": {"cell": {"a": 11.17, "b": 8.066, "c": 5.95}, "sites": [["K", "4c", 0.0686, 0.25, 0.1349], ["K", "8d", 0.1438, 0.0079, 0.6955], ["P", "4c", 0.385, 0.25, 0.7837], ["O", "4c", 0.2675, 0.25, 0.9227], ["O", "4c", 0.4922, 0.25, 0.9506], ["O", "8d", 0.1096, 0.5922, 0.1359]], "relaxed_in": "r²SCAN", "starting_structure": "a calculated one from the Materials Project"}, "ground_state": {"method": "r²SCAN", "program": "dft", "energy_above_hull_meV_per_atom": 0, "magnetic_order": "none"}, "run_times": {"this_property": ["HSE06 single point (32 atoms, 8 k-points): 20 s on 16 vCPUs (AMD EPYC).", "HSE06 DFPT permittivity and Born charges with their ground state (32 atoms, 8 k-points, further k-points of its own for the field's response): 74 s on 32 vCPUs (AMD EPYC).", "Together these used 45 vCPU-minutes."]}}